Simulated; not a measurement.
{"formula": "GeSe", "space_group": "I4/m", "property": "Bader charges", "method": {"name": "r²SCAN+rVV10, with Bader's analysis of the density", "program": "our DFT code", "known_error": "In our tests on over 100 crystals, our DFT code's and VASP's mean charges of an element differed by 0.01 e in the median, and by about 0.3 e at most, in perchlorates, where our DFT code's match a calculation with all the electrons."}, "notes": ["A Bader charge is not an oxidation state: in a salt it's usually smaller, and in an alloy it also counts how the atoms share the space.", "Our own script averages the atoms' charges, and gives any maximum of the density on a bond between two like atoms of a non-metal or metalloid to those atoms.", "The remaining notes are on the crystal's structure and ground state.", "The gap in r²SCAN+rVV10 is typically 20 to 30% too narrow, by our tests."], "caution": "The crystal's structure or ground state is in some doubt; see the notes after the results.", "structure": {"cell": {"a": 11.08, "c": 3.642}, "sites": [["Ge", "8h", 0.1151, 0.2132, 0], ["Se", "8h", 0.1358, 0.6589, 0]], "relaxed_in": "r²SCAN+rVV10", "starting_structure": "a calculated one from the Alexandria database"}, "values": {"mean_charges_e": {"Ge": 0.66, "Se": -0.66}, "mean_basin_volumes_Å3": {"Ge": 25.7, "Se": 29.6}}, "ground_state": {"method": "r²SCAN+rVV10", "program": "our DFT code", "energy_above_hull_meV_per_atom": 135, "magnetic_order": "none"}, "notes_on_the_results": {"notes": ["The remaining notes are on the crystal's structure and ground state.", "The crystal lies 135 meV per atom above another structure of this formula, one from Alexandria in space group R-3m, whose strongest bonds, judged by their lengths, form layers.", "Another structure of this formula, a measured one (COD 1528768) in space group Pnma, whose strongest bonds, judged by their lengths, form layers, lies 106 meV per atom below the crystal."]}, "run_times": {"this_property": ["Our DFT code, r²SCAN+rVV10 single point with Bader charges (8 atoms, 160 k-points): 36 s on 4 vCPUs (Intel Xeon)."]}}